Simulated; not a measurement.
{"material": "amorphous Ge₃₆As₂₀Se₄₄", "family": "selector and phase-change alloys", "design": {"base": "Se", "second": "As", "second_percent": 20, "third": "Ge", "third_percent": 36, "fourth": null, "fourth_percent": 0}, "nominal_atomic_percent": {"As": 20.0, "Ge": 36.0, "Se": 44.0}, "method": "One cell of this glass, which learned potentials quenched from the melt and DFT then relaxed. One cell's values scatter about the glass's. The melts were cooled under a load, which was chosen to bring six trial glasses near their measured densities. So fast a quench leaves more disorder than a real glass has, and the composition may really crystallise or unmix. VASP then calculated the cells in r²SCAN+rVV10 at one k-point, without spin. A cell counts as relaxed if no force is over 0.15 eV/Å. A learned potential proposes how the ions follow a strain or a field, and directions in which it slides are pinned. That can leave one cell's modulus a fifth too high. The moduli are Voigt's averages, an upper bound. Neighbours are counted within 0.4 Å of the sum of their covalent radii but not across four-membered rings, and their means are over the atoms. The mean bond length averages each kind of bond's median. The formation energy is from the elements' crystals and molecules, whose runs had their own cutoff and k-meshes, with no correction. The electrons' responses are plain r²SCAN's. The spectrum is of independent electrons on a finer mesh, with the empty bands raised by HSE06's shift. Tauc's line is fitted where α is 100,000 to 400,000 per cm. The index is at 1550 nm, from that spectrum alone. The index leaves out the defects' absorption, below the Tauc gap or under 0.25 eV in r²SCAN. A nearly gapless cell's index can be a fifth from the others'.", "check_against_measurements": {"summary": "Against measurements on chalcogenide films and glasses, this method's mean error, and its root-mean-square error in a change, were: density 3% low and 4% (32 cases, and 1 with no value); Young's modulus 14% low and 20% (32 cases); index 7% high and 11% (18 cases); dielectric constant κ 4% high and 24% (8 cases, and 2 with no value); Tauc gap 22% low and 29% (27 cases). Over amorphous materials of all sorts, they were 1% high and 2% for 50 bond lengths, and 1% high and 13% for 53 coordination numbers. Between like materials the Tauc gap did no better than predicting no change. There were too few cases to judge dielectric constant κ. No formation energy or thermal conductivity was compared.", "properties": {"density": {"bar": "met", "least_change_taken_as_resolved": "10%"}, "Young's modulus": {"bar": "missed, with an error in a change of 20%, against a bar of 13% and 44% for predicting no change", "least_change_taken_as_resolved": "22%"}, "refractive index": {"bar": "missed, with an error in a change of 11%, against a bar of 3.5% and 22% for predicting no change", "least_change_taken_as_resolved": "13%"}, "mean bond length": {"bar": "missed, with an error in a change of 2.7% among films, against a bar of 2% and 22% for predicting no change", "least_change_taken_as_resolved": "4%"}, "mean coordination number": {"bar": "missed, with an error in a change of 13% (15% among films), against a bar of 10% and 69% for predicting no change", "least_change_taken_as_resolved": "17%"}}, "failed": {"Tauc gap, between like materials": "an error in a change of 29%, against a bar of 9% and 24% for predicting no change"}}, "atoms_in_the_cell": {"As": 20, "Ge": 36, "Se": 44}, "density_g_per_cm3": 4.568, "youngs_modulus_gpa": 26.299, "mean_coordination": 2.92, "mean_bond_length_angstrom": 2.447, "formation_energy_ev_per_atom": -0.087, "static_dielectric_constant": 15.063, "refractive_index": 3.243, "tauc_gap_ev": 1.059, "bulk_modulus_gpa": 18.748, "shear_modulus_gpa": 10.385, "electronic_dielectric_constant": 10.583, "hse06_gap_between_levels_at_gamma_ev": 0.791, "failures": [], "structure_from_the_learned_potential": {"cubic_cell_side_angstrom": 13.983, "positions_angstrom": {"As": [[13.412, 3.181, 9.304], [1.725, 12.377, 6.473], [4.6, 10.523, 5.902], [12.33, 8.547, 11.029], [7.389, 0.327, 0.582], [7.036, 10.801, 6.453], [7.083, 3.829, 6.165], [3.739, 11.801, 7.849], [4.736, 12.521, 4.483], [0.58, 8.545, 5.653], [6.408, 5.307, 9.774], [0.996, 0.022, 8.17], [5.57, 7.292, 11.014], [0.351, 10.44, 7.275], [3.769, 2.379, 8.637], [8.652, 0.497, 7.195], [5.814, 5.606, 7.407], [9.517, 0.45, 13.296], [9.913, 5.241, 9.765], [6.728, 9.308, 8.44]], "Ge": [[12.856, 3.217, 11.747], [12.855, 0.719, 7.097], [7.947, 12.122, 1.745], [5.27, 4.281, 1.765], [6.55, 12.03, 10.022], [7.184, 2.542, 2.047], [0.621, 13.821, 11.763], [8.915, 9.626, 9.478], [9.969, 7.092, 2.161], [2.967, 12.497, 2.731], [2.84, 3.928, 0.682], [3.296, 7.342, 10.123], [12.159, 5.322, 8.824], [3.58, 0.183, 9.866], [7.414, 8.819, 5.025], [4.375, 4.085, 10.241], [5.683, 13.442, 12.9], [5.338, 2.195, 6.771], [3.023, 4.333, 4.475], [5.038, 5.872, 12.983], [11.352, 0.975, 4.366], [8.909, 0.496, 4.723], [10.812, 2.397, 0.966], [3.301, 13.862, 13.563], [9.721, 11.933, 12.595], [12.075, 4.66, 0.8], [9.9, 7.359, 6.783], [7.383, 7.372, 7.019], [10.499, 6.97, 11.394], [12.37, 9.359, 13.509], [1.779, 2.713, 7.018], [2.352, 9.901, 8.579], [5.835, 11.253, 2.669], [10.422, 3.749, 11.678], [8.495, 10.221, 0.082], [0.55, 9.907, 2.75]], "Se": [[9.115, 12.244, 3.858], [1.473, 4.26, 2.781], [11.645, 5.748, 6.5], [10.818, 9.117, 8.166], [6.7, 5.889, 0.672], [5.123, 3.473, 12.409], [2.145, 9.286, 10.885], [12.115, 11.662, 12.739], [11.834, 13.024, 5.787], [9.769, 8.466, 4.581], [6.759, 1.222, 3.97], [12.908, 2.459, 5.487], [12.77, 9.364, 4.226], [3.965, 11.004, 1.146], [9.211, 11.97, 10.144], [6.06, 11.18, 12.324], [6.296, 0.055, 7.23], [3.44, 7.923, 7.794], [5.103, 5.322, 3.957], [12.11, 0.731, 2.163], [12.767, 1.032, 12.709], [11.641, 1.593, 8.988], [0.626, 12.268, 2.892], [2.276, 5.202, 10.344], [13.651, 6.981, 9.731], [13.86, 4.839, 13.15], [8.744, 2.868, 7.626], [2.422, 1.495, 11.811], [10.661, 9.433, 1.281], [0.041, 12.544, 9.834], [8.847, 1.979, 11.537], [1.645, 12.218, 13.164], [10.06, 5.527, 13.379], [6.201, 8.883, 3.011], [2.097, 5.091, 6.491], [6.04, 0.487, 10.752], [8.648, 8.442, 11.555], [12.292, 6.356, 2.453], [0.537, 9.041, 0.541], [3.549, 1.945, 5.14], [9.304, 3.522, 2.551], [3.023, 6.352, 0.074], [2.316, 8.902, 3.965], [3.221, 0.754, 1.77]]}}, "structure_relaxed_by_dft": {"cubic_cell_side_angstrom": 14.024, "positions_angstrom": {"As": [[13.484, 3.244, 9.368], [1.665, 12.351, 6.454], [4.677, 10.546, 5.892], [12.361, 8.585, 11.091], [7.401, 0.293, 0.522], [7.103, 10.883, 6.547], [7.003, 3.852, 6.136], [3.728, 11.862, 7.773], [4.809, 12.579, 4.484], [0.567, 8.573, 5.723], [6.473, 5.179, 9.76], [0.939, 14.024, 8.143], [5.648, 7.18, 10.988], [0.331, 10.451, 7.366], [3.694, 2.295, 8.653], [8.679, 0.615, 7.204], [5.854, 5.685, 7.441], [9.586, 0.412, 13.313], [9.978, 5.235, 10.048], [6.77, 9.326, 8.5]], "Ge": [[12.62, 3.244, 11.738], [12.866, 0.752, 7.051], [8.056, 12.202, 1.767], [5.192, 4.244, 1.775], [6.562, 12.048, 10.041], [7.08, 2.494, 1.928], [0.543, 13.824, 11.766], [8.935, 9.685, 9.577], [10.051, 7.234, 2.104], [3.059, 12.537, 2.699], [2.793, 3.922, 0.673], [3.389, 7.323, 10.06], [12.168, 5.343, 8.989], [3.583, 0.059, 9.879], [7.542, 8.902, 5.144], [4.378, 4.012, 10.209], [5.649, 13.392, 12.951], [5.257, 2.198, 6.77], [2.991, 4.284, 4.485], [5.012, 5.803, 12.978], [11.384, 1.004, 4.274], [8.915, 0.629, 4.709], [10.784, 2.538, 0.776], [3.273, 13.858, 13.544], [9.86, 11.962, 12.657], [12.004, 4.809, 0.719], [10.024, 7.435, 6.901], [7.502, 7.396, 7.104], [10.561, 7.014, 11.606], [12.578, 9.4, 13.597], [1.663, 2.791, 7.088], [2.399, 9.942, 8.593], [5.944, 11.284, 2.671], [10.119, 3.57, 12.036], [8.687, 10.262, 0.138], [0.641, 9.962, 2.779]], "Se": [[9.103, 12.357, 3.948], [1.451, 4.273, 2.773], [11.715, 5.775, 6.649], [10.898, 9.148, 8.38], [6.649, 5.83, 0.653], [5.08, 3.408, 12.399], [2.323, 9.286, 10.91], [12.245, 11.695, 12.756], [11.77, 13.106, 5.764], [9.876, 8.546, 4.759], [6.736, 1.291, 3.96], [12.986, 2.446, 5.382], [12.883, 9.432, 4.22], [4.056, 11.0, 1.15], [9.195, 12.022, 10.164], [6.11, 11.155, 12.34], [6.329, 0.12, 7.259], [3.487, 7.981, 7.755], [5.077, 5.26, 3.979], [12.034, 0.769, 2.047], [12.868, 1.065, 12.807], [11.704, 1.656, 8.939], [0.708, 12.337, 2.794], [2.308, 5.205, 10.301], [13.695, 7.042, 9.839], [13.753, 4.899, 13.107], [8.657, 2.966, 7.681], [2.385, 1.419, 11.788], [10.858, 9.573, 1.325], [13.906, 12.623, 9.795], [9.097, 1.447, 11.246], [1.641, 12.198, 13.105], [10.036, 6.009, 13.74], [6.34, 8.93, 3.103], [2.162, 5.126, 6.513], [5.99, 0.421, 10.785], [8.704, 8.533, 11.676], [12.317, 6.298, 2.532], [0.673, 8.972, 0.626], [3.416, 1.896, 5.163], [9.201, 3.531, 2.313], [2.983, 6.345, 14.002], [2.365, 9.002, 4.114], [3.247, 0.747, 1.719]]}}, "run_times": ["melt and quench on a learned NEP in LAMMPS, and an anneal on PET-MAD-S 1.6, 6 runs (100 atoms): 1,177 to 1,330 s each on 4 vCPUs (AMD EPYC).", "r²SCAN+rVV10 relaxation in VASP, 6 runs (100 atoms): 606 to 2,487 s each on 16 vCPUs (AMD EPYC, Intel Xeon).", "r²SCAN response to a field in VASP, 4 runs (100 atoms): 1,177 to 3,883 s each on 16 vCPUs (AMD EPYC, Intel Xeon).", "r²SCAN+rVV10 force constants in VASP, 4 runs (100 atoms): 424 to 867 s each on 16 vCPUs (AMD EPYC, Intel Xeon).", "r²SCAN+rVV10 elastic constants in VASP, 6 runs (100 atoms): 800 to 2,831 s each on 16 vCPUs (AMD EPYC, Intel Xeon).", "HSE06 levels in VASP, 4 runs (100 atoms): 157 to 226 s each on 16 vCPUs (AMD EPYC, Intel Xeon).", "r²SCAN optical spectrum in VASP, 4 runs (100 atoms): 407 to 798 s each on 16 vCPUs (AMD EPYC, Intel Xeon)."]}